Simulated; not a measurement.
{"formula": "FeCo7", "space_group": "P4/mmm", "property": "magnetic moments under pressure", "method": {"name": "r²SCAN, from cells of slightly less and more volume with the shape and atoms relaxed, at 0 K", "program": "dft", "known_error": "In our tests of r²SCAN on three strongly magnetic metals, the net moment's fall with pressure was within 12% of the measured one in two of them, but three times too small in YFe₂, and in 29 crystals whose d ln m/d ln V was 1 or more, another meta-GGA found no magnetic order in half, and typically differed by a factor of two in the rest."}, "notes": ["The remaining notes are on the crystal's structure and ground state.", "r²SCAN puts the magnetic metals Cr, Fe and Co too low in energy beside many of their compounds, so one that has been made can seem unstable, most of all where that element is among its competing phases.", "r²SCAN can give a metal moments that are too large, or that the real one lacks, and can choose the wrong order."], "structure": {"cell": {"a": 4.978, "c": 3.536}, "sites": [["Fe", "1a", 0, 0, 0], ["Co", "1c", 0.5, 0.5, 0], ["Co", "2f", 0, 0.5, 0], ["Co", "4k", 0.2529, 0.2529, 0.5]], "relaxed_in": "r²SCAN", "starting_structure": "a calculated one from the Alexandria database"}, "values": {"log_moment_slope_with_log_volume": 0.38, "hydrostatic_bulk_modulus_GPa": 210}, "ground_state": {"method": "r²SCAN", "program": "dft", "energy_above_hull_meV_per_atom": 45, "magnetic_order": "ferromagnetic"}, "notes_on_the_results": {"notes": ["With 2% less and more volume (steps of 0.02 in ln V), and the shape and atoms relaxed, in the same magnetic order, the pressure changes by +4.43 and −3.95 GPa, which is a bulk modulus of 210 GPa. Each 1% of volume changes a by 0.31% and c by 0.38%.", "The integral of the spin density's size, which is 2.19 μB per atom, changes by −0.73% when squeezed and by +0.81% when stretched, so d ln m/d ln V is 0.38. The net moment changes by −0.080 and +0.101 μB per formula unit."]}, "run_times": {"this_property": ["r²SCAN relaxation in a fixed cell, 7 runs (8 atoms, 980 k-points, spin-polarised): from 11 s (1 step) to 21 s (3 steps) on 16 vCPUs (AMD EPYC), summing to 1.7 min."]}}